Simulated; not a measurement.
{"material": "amorphous SiO₂/largely crystalline HfO₂ with an oxide layer of 75% Ba and 25% Ge", "family": "dipole layers between amorphous silica and largely crystalline hafnia", "design": {"dopant": "Ba", "codopant": "Ge", "share": 25}, "added_cations_1e14_per_cm2": {"Ba": 5.44, "Ge": 1.81}, "method": "Learned potentials made this structure. NEP89 quenched the two films, and PET-MAD relaxed them, and then, with every mass set to 25 u, melted the middle of the stack at 5000 K, held it at 3200 K for 4.5 ps, cooled it to 1400 K in 9 ps and then to 100 K, and relaxed it. r²SCAN at 500 eV (PAW, Γ point, dipole correction) then relaxed it for up to 12 steps, towards 0.12 eV/Å. Atoms tagged 0 stayed where the potentials put them, and those tagged 2 moved as one body. The undoped stacks' and crystalline oxides' values were calculated beforehand in the DFT code, with the same PAW files. A threshold shift is the vacuum step of a blank, which is the same stack with a layer of HfO₂, less this stack's.", "check_against_measurements": "This method missed its check: for six elements, differences between mean shifts were 0.32 V off, where 0.25 was allowed and predicting no change gives 0.44. That supports a large change's direction, and not its size. The other quantities are unchecked. No measured shift was compared for Ba. No measured shift was compared for Ge.", "limits": "There is no silicon channel, gate metal or fixed charge, and the layer was put at the interface by hand. The potentials have no explicit long-range electrostatics. PET-MAD's energies favour large dipoles more than r²SCAN's do, so it probably exaggerates differences between layers. The slab's free faces can set its gap. The melt's height is fixed by an assumed volume for each oxide, which the added thickness mostly repeats.", "note": "This is one small glass. Its step scatters from glass to glass by 0.6 to 1.2 V, depending on the layer, so only the mean of many is a prediction. A state's shares are as the DFT code divides it among the atoms, and another division would give other shares.", "zero_of_the_shifts": "The blank only adds HfO₂ to HfO₂, which should shift nothing, yet its vacuum step lies 0.26 ± 0.05 V from that of the stack with no layer, for an unknown cause. So the zero of these shifts is unsure by about that much, and those from the blank were mostly more negative than the measured ones.", "threshold_shift_of_all_cells_V": {"mean": -1.152, "standard_error": 0.093, "cells": 126, "mean_from_the_stack_with_no_layer": -0.889}, "r2SCAN": {"vacuum_step_hafnia_less_silica_eV": 0.401, "slab_gap_eV": 3.329, "highest_filled_state_shares": {"O": 0.95, "Si": 0.0, "Hf": 0.01, "Ba": 0.02, "Ge": 0.02}, "lowest_empty_state_shares": {"O": 0.68, "Si": 0.23, "Hf": 0.0, "Ba": 0.08, "Ge": 0.01}, "threshold_shift_V": -1.74, "largest_force_left_eV_per_angstrom": 0.555, "dopants": {"Ba": {"effective_coordination_number": 4.81, "oxygen_bond_angstrom": 2.67, "share_of_its_oxygens_on_Si": 0.62, "share_of_its_oxygens_on_Hf": 0.38}, "Ge": {"effective_coordination_number": 4.25, "oxygen_bond_angstrom": 1.794, "share_of_its_oxygens_on_Si": 0.38, "share_of_its_oxygens_on_Hf": 0.38}}, "Si_O_Si_bridges": 43, "oxygens_on_one_Si": 10, "O_O_bonds": 0}, "structure_from_the_learned_potentials": {"cell_angstrom": [10.5, 10.5, 30.0], "elements": "O Si O O O O Si O O O Si O O O Si O O Si O Si O Si O O O Si O Si Si O Si Si O O O O Si O O O O O Si O O O O O Si Si Si Si O O O O O O O O Si O O Si Si Si O O Si O Si O Hf O O O Hf Hf Hf O O O Hf Hf O O O Hf Hf O O Hf O O O O Hf O O Hf Hf Hf O O O O O O Hf O Hf O O O O O Hf O Hf Hf O Hf O Hf O O O O O O Hf O Hf O O O O O Hf Hf O O O O O O Ba Ba O O Ge O O Ba O Ba O Ba O Ba O Ge", "tags": "101011110110010110111010100010111101110000100001001010100100000101101100222222211122122112121111122112221122211121212121212121212211221212111211111111111111111111", "positions_angstrom": [[6.274, 1.211, 13.797], [9.276, 6.598, 8.995], [0.352, 1.648, 10.542], [2.996, 5.014, 5.278], [7.53, 1.701, 11.487], [0.056, 8.643, 11.528], [9.181, 3.981, 13.79], [9.168, 10.454, 12.948], [1.563, 6.036, 7.009], [8.638, 6.265, 10.421], [10.33, 0.909, 13.628], [9.256, 2.443, 7.562], [2.486, 1.594, 9.002], [8.395, 9.407, 16.133], [8.118, 1.306, 7.451], [8.376, 9.893, 10.572], [3.949, 5.083, 12.31], [5.619, 5.34, 8.549], [3.402, 0.595, 11.448], [4.221, 9.889, 10.685], [7.675, 3.368, 13.744], [3.418, 9.474, 7.532], [3.078, 2.575, 13.234], [8.483, 7.932, 8.476], [10.422, 0.182, 15.092], [4.455, 5.193, 5.981], [5.246, 6.572, 5.618], [1.819, 4.564, 6.345], [10.003, 9.293, 15.905], [4.248, 5.209, 7.638], [2.869, 0.949, 12.973], [1.421, 2.615, 9.922], [9.559, 4.772, 15.157], [1.681, 4.863, 13.38], [0.328, 7.123, 8.941], [6.61, 5.884, 12.224], [9.117, 9.201, 11.899], [2.234, 3.59, 10.949], [0.644, 3.569, 8.849], [4.739, 2.2, 7.695], [10.146, 8.079, 6.567], [4.772, 8.794, 6.956], [8.169, 6.301, 11.974], [6.522, 4.073, 8.03], [7.016, 1.912, 6.417], [3.622, 9.763, 9.134], [6.17, 6.789, 8.076], [5.795, 10.369, 10.555], [5.922, 2.996, 6.939], [5.887, 7.631, 6.703], [7.242, 0.59, 10.36], [8.675, 8.676, 7.051], [1.246, 0.687, 12.919], [8.685, 10.321, 7.1], [10.031, 2.54, 13.72], [0.257, 4.085, 6.242], [2.465, 3.141, 6.866], [9.162, 5.212, 12.676], [2.119, 8.528, 7.385], [7.323, 1.287, 8.866], [10.026, 3.853, 7.696], [3.101, 0.407, 6.799], [5.366, 3.873, 5.679], [5.432, 4.872, 11.683], [0.922, 7.451, 7.448], [6.775, 2.333, 12.808], [5.746, 3.345, 12.038], [9.201, 5.213, 8.096], [2.666, 3.987, 12.49], [5.356, 5.21, 10.103], [3.167, 1.871, 7.547], [7.318, 8.254, 6.213], [9.721, 2.39, 23.193], [8.366, 9.394, 24.653], [3.115, 5.89, 24.663], [8.366, 5.89, 24.654], [9.734, 5.889, 23.186], [7.064, 4.138, 24.292], [9.734, 9.392, 23.184], [9.445, 5.847, 20.969], [1.596, 0.507, 18.996], [7.005, 9.448, 20.616], [1.819, 7.64, 24.293], [7.071, 7.641, 24.284], [4.236, 5.891, 21.071], [8.307, 0.654, 22.703], [5.916, 2.392, 24.721], [0.4, 2.374, 18.983], [8.134, 7.648, 20.534], [3.058, 4.133, 22.712], [1.688, 2.396, 20.634], [1.811, 0.642, 24.3], [1.481, 4.277, 18.945], [4.223, 9.387, 21.104], [4.097, 4.362, 18.998], [6.545, 9.915, 17.798], [5.441, 9.316, 19.375], [0.663, 2.39, 24.722], [5.586, 4.138, 22.908], [5.262, 2.624, 19.076], [2.767, 4.17, 20.574], [4.481, 5.891, 23.19], [0.338, 4.138, 22.91], [5.926, 5.896, 24.713], [0.443, 9.33, 17.187], [9.366, 2.4, 21.087], [3.07, 7.643, 22.708], [5.585, 0.644, 22.908], [4.469, 2.392, 23.199], [7.969, 6.754, 16.518], [2.865, 0.636, 20.598], [4.244, 7.655, 19.132], [5.927, 9.389, 24.714], [6.618, 4.253, 19.012], [5.596, 7.642, 22.896], [1.47, 7.611, 19.076], [7.064, 0.643, 24.292], [5.124, 2.229, 17.194], [4.481, 9.392, 23.192], [0.326, 9.344, 19.272], [3.107, 2.393, 24.681], [2.798, 7.645, 20.616], [8.308, 4.132, 22.704], [8.125, 4.077, 20.464], [0.674, 5.894, 24.717], [1.717, 9.387, 20.852], [3.115, 9.394, 24.664], [4.203, 2.469, 20.974], [0.337, 0.645, 22.909], [3.056, 0.654, 22.714], [5.488, 5.921, 19.457], [1.675, 5.893, 20.877], [1.813, 4.138, 24.299], [8.358, 2.392, 24.672], [9.45, 7.669, 19.07], [0.348, 7.641, 22.9], [6.734, 7.545, 18.75], [8.321, 7.643, 22.699], [8.312, 0.65, 20.595], [0.254, 5.919, 19.3], [9.519, 9.374, 21.024], [0.673, 9.388, 24.716], [6.953, 5.962, 20.819], [9.513, 0.675, 19.001], [4.025, 8.556, 11.53], [8.222, 7.894, 12.448], [2.876, 0.435, 16.718], [7.335, 1.489, 16.319], [1.016, 2.314, 17.135], [4.332, 0.556, 19.138], [9.572, 6.38, 16.017], [9.465, 4.039, 19.024], [5.724, 8.213, 15.897], [5.751, 9.178, 13.67], [0.27, 5.962, 17.176], [2.021, 4.296, 16.293], [10.25, 7.825, 15.09], [1.93, 7.404, 12.764], [6.981, 2.029, 20.042], [0.662, 10.075, 9.537], [3.452, 0.003, 14.112], [7.077, 8.329, 16.955]]}, "structure_after_r2SCAN": {"cell_angstrom": [10.5, 10.5, 30.0], "elements": "O Si O O O O Si O O O Si O O O Si O O Si O Si O Si O O O Si O Si Si O Si Si O O O O Si O O O O O Si O O O O O Si Si Si Si O O O O O O O O Si O O Si Si Si O O Si O Si O Hf O O O Hf Hf Hf O O O Hf Hf O O O Hf Hf O O Hf O O O O Hf O O Hf Hf Hf O O O O O O Hf O Hf O O O O O Hf O Hf Hf O Hf O Hf O O O O O O Hf O Hf O O O O O Hf Hf O O O O O O Ba Ba O O Ge O O Ba O Ba O Ba O Ba O Ge", "tags": "101011110110010110111010100010111101110000100001001010100100000101101100222222211122122112121111122112221122211121212121212121212211221212111211111111111111111111", "positions_angstrom": [[6.313, 1.13, 13.753], [9.276, 6.598, 8.995], [0.316, 1.619, 10.49], [2.996, 5.014, 5.278], [7.576, 1.659, 11.462], [-0.01, 8.469, 11.536], [9.229, 3.92, 13.699], [9.16, 10.387, 12.839], [1.563, 6.036, 7.009], [8.593, 6.245, 10.389], [10.307, 0.865, 13.501], [9.256, 2.443, 7.562], [2.486, 1.594, 9.002], [8.418, 9.295, 16.087], [8.118, 1.306, 7.451], [8.364, 9.822, 10.512], [3.954, 4.99, 12.303], [5.619, 5.34, 8.549], [3.392, 0.574, 11.381], [4.25, 9.862, 10.672], [7.719, 3.303, 13.694], [3.418, 9.474, 7.532], [3.024, 2.494, 13.206], [8.483, 7.932, 8.476], [10.303, 0.213, 14.992], [4.455, 5.193, 5.981], [5.246, 6.572, 5.618], [1.819, 4.564, 6.345], [10.019, 9.265, 15.77], [4.248, 5.209, 7.638], [2.85, 0.88, 12.912], [1.398, 2.593, 9.907], [9.656, 4.687, 15.046], [1.695, 4.837, 13.378], [0.328, 7.123, 8.941], [6.598, 5.798, 12.204], [9.068, 9.104, 11.846], [2.206, 3.546, 10.947], [0.644, 3.569, 8.849], [4.739, 2.2, 7.695], [10.146, 8.079, 6.567], [4.772, 8.794, 6.956], [8.138, 6.247, 11.95], [6.522, 4.073, 8.03], [7.016, 1.912, 6.417], [3.622, 9.763, 9.134], [6.17, 6.789, 8.076], [5.809, 10.351, 10.542], [5.922, 2.996, 6.939], [5.887, 7.631, 6.703], [7.269, 0.552, 10.344], [8.675, 8.676, 7.051], [1.237, 0.535, 12.82], [8.685, 10.321, 7.1], [10.065, 2.49, 13.495], [0.257, 4.085, 6.242], [2.465, 3.141, 6.866], [9.167, 5.169, 12.598], [2.119, 8.528, 7.385], [7.323, 1.287, 8.866], [10.026, 3.853, 7.696], [3.101, 0.407, 6.799], [5.366, 3.873, 5.679], [5.428, 4.789, 11.671], [0.922, 7.451, 7.448], [6.805, 2.272, 12.783], [5.757, 3.26, 12.002], [9.201, 5.213, 8.096], [2.647, 3.935, 12.486], [5.343, 5.164, 10.093], [3.167, 1.871, 7.547], [7.318, 8.254, 6.213], [9.84, 2.566, 22.954], [8.485, 9.57, 24.414], [3.234, 6.065, 24.424], [8.485, 6.065, 24.416], [9.853, 6.064, 22.947], [7.184, 4.313, 24.053], [9.853, 9.567, 22.945], [9.655, 6.06, 20.746], [1.692, 0.661, 18.77], [7.151, 9.522, 20.299], [1.938, 7.815, 24.054], [7.19, 7.816, 24.045], [4.394, 6.03, 20.842], [8.426, 0.83, 22.464], [6.035, 2.568, 24.482], [0.579, 2.546, 18.684], [8.304, 7.82, 20.279], [3.177, 4.308, 22.473], [1.798, 2.561, 20.403], [1.93, 0.818, 24.061], [1.696, 4.416, 18.713], [4.357, 9.565, 20.839], [4.278, 4.538, 18.734], [6.175, 9.722, 17.163], [5.58, 9.518, 19.072], [0.783, 2.566, 24.483], [5.706, 4.313, 22.669], [5.353, 2.637, 18.817], [2.941, 4.324, 20.338], [4.601, 6.066, 22.951], [0.457, 4.313, 22.671], [6.045, 6.071, 24.474], [0.549, 9.385, 16.97], [9.254, 2.573, 20.806], [3.189, 7.818, 22.47], [5.704, 0.82, 22.669], [4.588, 2.567, 22.96], [8.194, 6.616, 16.429], [2.954, 0.773, 20.371], [4.464, 7.789, 18.94], [6.046, 9.564, 24.475], [6.762, 4.169, 19.13], [5.716, 7.817, 22.657], [1.692, 7.795, 18.812], [7.183, 0.818, 24.052], [5.027, 2.468, 16.917], [4.6, 9.567, 22.953], [0.469, 9.493, 19.044], [3.226, 2.569, 24.442], [2.978, 7.818, 20.376], [8.427, 4.307, 22.465], [8.404, 4.398, 20.301], [0.793, 6.069, 24.478], [1.833, 9.53, 20.636], [3.234, 9.569, 24.425], [4.348, 2.609, 20.715], [0.457, 0.82, 22.67], [3.176, 0.829, 22.474], [5.66, 6.015, 19.272], [1.849, 6.058, 20.612], [1.932, 4.313, 24.06], [8.477, 2.568, 24.433], [9.649, 7.792, 18.833], [0.467, 7.816, 22.661], [6.92, 7.619, 18.469], [8.44, 7.818, 22.46], [8.411, 0.76, 20.274], [0.482, 6.087, 19.02], [9.636, 9.558, 20.757], [0.793, 9.563, 24.476], [7.136, 6.174, 20.601], [9.673, 0.829, 18.732], [4.011, 8.532, 11.498], [8.136, 7.845, 12.408], [2.979, 0.526, 16.532], [7.397, 1.399, 16.295], [1.3, 2.505, 16.9], [4.34, 0.671, 18.851], [9.762, 6.293, 15.852], [9.688, 4.269, 18.797], [5.889, 7.646, 15.551], [5.747, 9.075, 13.629], [0.597, 6.038, 16.9], [2.732, 4.428, 16.352], [10.305, 7.833, 14.91], [1.887, 7.349, 12.898], [6.933, 1.429, 19.118], [0.917, 9.976, 9.808], [3.47, -0.091, 14.002], [7.096, 8.096, 16.676]]}, "run_times": ["melt and quench of 2 cells with the learned potential PET-MAD, 64 runs (162 atoms): 2,371 to 5,927 s each on 4 vCPUs (AMD EPYC, Intel Xeon).", "r²SCAN relaxation, 126 runs (162 atoms): 121 to 983 s each on 16 vCPUs (AMD EPYC, Intel Xeon).", "HSE06 single point, 4 runs (162 atoms): 377 to 1,024 s each on 16 vCPUs (AMD EPYC, Intel Xeon).", "r²SCAN relaxation (162 atoms): 635 s on 16 vCPUs (AMD EPYC)."]}